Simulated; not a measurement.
{"formula": "Ba3Zn8In3", "space_group": "Immm", "property": "orbital make-up of the electronic states", "method": {"name": "r²SCAN, with Löwdin's projections of the states", "program": "our DFT code", "known_error": "In our tests on 61 crystals, our DFT code and VASP agreed within 0.05 eV on a centre and 1 point on a share nine times in ten, but another choice of orbitals often changes a share by 10 to 60% of itself, and typically moves a centre by 0.1 eV, or by 0.3 for an early metal's d and 0.7 for a metal's p."}, "notes": ["Our DFT code projects the states on free atoms' orbitals, made orthogonal by Löwdin's method, and our own script averages over energy, so counts and shares are approximate.", "A shell's centre is the mean energy of the middle 80% of its filled states, over all its element's atoms, and its marks are the means around their 10% and 90% points. Its count includes its share of the bonds, so a formally empty shell has one too.", "In our tests against measurement (in arXiv:1505.05245 and arXiv:2007.11150), r²SCAN put the d states of Zn and Cd 1.6 to 3.2 eV too high.", "Energies are from the Fermi level, and states are counted down to −17 eV. A shell may have gaps between its marks, so its centre is a mean and needn't be a level. Weight in a distant band can pull a mark far out, and the centre too.", "Densities of states are of both spins, and are converged to about 5%, except beside narrow peaks and in dips. Those at the Fermi level are averaged over about 0.1 eV, so beside a steep edge they take in its tail.", "The rest of the states lies in shells that aren't named, such as most elements' outer s, or in no orbital, as between the atoms. Most metals' empty p shells aren't projected on, so their neighbours' counts and shares take in part of that weight.", "The empty d shell of Ba is projected on for the shares, and not for the counts.", "The d shell of Ba is wide enough to take in part of the neighbours' states, so its weight at the Fermi level can be too high.", "These states are calculated without spin–orbit coupling, which would split Ba 5p and In 5p."], "values": {"filled_shells": {"Ba 5p": {"electrons_per_atom": 6.0, "centre_eV": -13.64, "lower_mark_eV": -14.0, "upper_mark_eV": -13.0}, "Zn 3d": {"electrons_per_atom": 10.0, "centre_eV": -7.39, "lower_mark_eV": -7.7, "upper_mark_eV": -7.1}, "In 5s": {"electrons_per_atom": 1.5, "centre_eV": -5.28, "lower_mark_eV": -8.0, "upper_mark_eV": -1.9}, "In 5p": {"electrons_per_atom": 2.8, "centre_eV": -2.55, "lower_mark_eV": -7.0, "upper_mark_eV": -0.4}}, "states_at_the_fermi_level_per_eV_per_atom": 0.58, "mean_states_per_eV_per_atom_in_ranges_from_the_fermi_level": {"−1.5 to 0 eV": 0.46, "−0.3 to 0 eV": 0.46, "0 to 0.3 eV": 0.56, "0 to 1.5 eV": 0.44}, "shares_at_the_fermi_level_percent": {"Ba 5d": 36, "In 5p": 23, "In 5s": 3, "Zn 3d": 1, "the rest": 37}, "states_at_the_fermi_level_per_eV_per_atom_of_its_element": {"Ba 5d": 0.98, "Zn 3d": 0.007, "In 5s": 0.08, "In 5p": 0.61}}, "structure": {"cell": {"a": 4.77, "b": 9.715, "c": 14.476}, "sites": [["Ba", "2a", 0, 0, 0], ["Ba", "4i", 0, 0, 0.3019], ["Zn", "8l", 0, 0.2672, 0.1525], ["Zn", "8l", 0, 0.3628, 0.3346], ["In", "2d", 0.5, 0, 0.5], ["In", "4h", 0, 0.2119, 0.5]], "relaxed_in": "r²SCAN", "starting_structure": "a calculated one from the Alexandria database"}, "ground_state": {"method": "r²SCAN", "program": "our DFT code", "energy_above_hull_meV_per_atom": 139, "magnetic_order": "none"}, "notes_on_the_results": {"notes": ["Within 1.5 eV of the Fermi level the density of states, per eV and atom and averaged over about 0.1 eV, is highest (0.58) at +0.10 eV. Within 1.5 eV of the Fermi level it is lowest (0.32) at the lower end of that range."]}, "run_times": {"this_property": ["Our DFT code, r²SCAN single point with density of states, 2 runs (14 atoms, 8×8×8 k-mesh, 15×15×15 k-mesh for the density of states): 85 s to 3.9 min each on 16 vCPUs.", "Of these, the runs added for the analysis of the shells (methods run: r²SCAN) used 23 vCPU-minutes.", "Of these, the runs added for the analysis of the Fermi level (methods run: r²SCAN) used 63 vCPU-minutes.", "A calculation may also rest on runs that weren't added for it."]}}